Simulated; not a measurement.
{"formula": "Ag4CdSi2S7", "space_group": "Cc", "property": "point defect", "of": {"defect": "N on S's site", "site": ["S", "4a", 0.2416, 0.1769, 0.8528]}, "method": {"name": "DD-RSH-CAM supercell at one k-point, with the atoms held where r²SCAN left them after a search in PBEsol, and corrected for its size", "program": "VASP 6.6.1, with our DFT code for the band gap and the permittivities, and pydefect 0.10.1 for the correction", "known_error": "Four deep acceptors' levels were 0.4 to 1.2 eV deeper than measured."}, "notes": ["Only the nearest neighbours are listed, so longer bonds may be left out.", "The remaining notes are on the crystal's structure and ground state.", "r²SCAN puts Cu's and Ag's filled d levels too high, so such a compound's gap is typically 0.6 to 1.1 eV too narrow, and can close."], "caution": "Some of these results are doubtful; see the notes after them.", "values": {"host_band_gap_eV": 2.9, "stable_charges": [0, -1], "transition_levels": [{"charges": "0/-1", "above_valence_band_eV": null, "below_conduction_band_eV": null}]}, "structure": {"cell": {"a": 17.219, "b": 6.712, "c": 10.566, "beta": 93.35}, "sites": [["Ag", "4a", 0, 0.1034, 0], ["Ag", "4a", 0.0675, 0.2875, 0.3618], ["Ag", "4a", 0.219, 0.3033, 0.077], ["Ag", "4a", 0.2705, 0.1688, 0.46], ["Cd", "4a", 0.426, 0.1659, 0.1719], ["Si", "4a", 0.1362, 0.1856, 0.7157], ["Si", "4a", 0.3457, 0.3276, 0.7883], ["S", "4a", 0.0475, 0.3237, 0.8185], ["S", "4a", 0.1088, 0.1121, 0.1717], ["S", "4a", 0.1591, 0.3472, 0.5535], ["S", "4a", 0.2416, 0.1769, 0.8528], ["S", "4a", 0.3173, 0.3661, 0.2633], ["S", "4a", 0.3861, 0.1952, 0.6218], ["S", "4a", 0.4312, 0.2795, 0.9381]], "relaxed_in": "r²SCAN", "starting_structure": "a guess, made by putting other elements into another crystal's structure, and relaxing or resizing it with learned potentials"}, "ground_state": {"method": "r²SCAN", "program": "our DFT code", "energy_above_hull_meV_per_atom": 5, "magnetic_order": "none"}, "notes_on_the_results": {"notes": ["Charges from +1 to −1 were calculated, in a supercell of 84 atoms whose images lie 10.6 Å apart. There, at one mean-value k-point, away from Γ, VASP relaxed ten defect structures with PBEsol, and then, with r²SCAN, the best at each charge that the defect held. A relaxation stops, often at its first step in the second functional, once it is predicted to gain under 4 meV more in the first or 8 meV in the second, and that gain is counted. One that runs out of steps may have up to 50 meV left. The size correction (after Kumagai and Oba) uses a static permittivity of 9.4 to 9.5 by axis. Of three sites it is on the one that is lowest at a charge of −1, by 0.89 and 0.90 eV in PBEsol. Its other charges were started only there, and on another site its levels may differ. Of the seven sites that S has, only three were calculated.", "VASP then ran DD-RSH-CAM on three of the defect's structures and on the perfect cell, with the atoms held. Those are the states that were stable in r²SCAN or might become so, and the hybrid hasn't tested any other charge. The valence-band top is the perfect cell's highest level, moved by r²SCAN's step from its k-point to the true top, and the gap of 2.9 eV is DD-RSH-CAM's by our DFT code. DD-RSH-CAM's share of exact exchange falls from 100% at short range to 17% at long range, which is the inverse of the crystal's electronic permittivity, and is half way between at 0.4 Å.", "A carrier that is widely spread in r²SCAN isn't shown to be localised in the hybrid. In so small a cell its exchange with itself and the size correction then make its level too deep, so that isn't settled. In our tests such acceptors came out 0.15 to 0.35 eV deeper than measured.", "As the Fermi level rises through the gap, the defect's charge goes from 0 to −1. (0/−1) isn't settled, and came out 0.40 eV above the valence-band top and 2.50 eV below the conduction-band bottom. No positive state was found to be stable in the gap (though the crossing (+1/0) lies only 0.12 eV inside the valence band).", "Counting from the valence-band top, the study from r²SCAN's energies, in HSE06's gap of 2.4 eV, has (0/−1) not settled.", "At a charge of −1, it has 2 Si at 1.72 Å and 2 Ag at 2.37 Å, where S had 2 Si at 2.20 to 2.26 Å and 2 Ag at 2.57 to 2.62 Å, and lies 0.3 Å off the site. At a charge of 0, with one unpaired electron, it has 2 Si at 1.72 Å and 2 Ag at 2.37 Å, where S had 2 Si at 2.20 to 2.26 Å and 2 Ag at 2.57 to 2.62 Å, and lies 0.3 Å off the site.", "At a charge of 0 the structure wasn't relaxed in the hybrid, and may spread the hole too far in so polar a crystal, so its level may be deeper."]}, "run_times": {"this_property": ["Our DFT code, r²SCAN DFPT permittivity and Born charges with their ground state (28 atoms, 24 k-points, further k-points of its own for the field's response): 2.7 min on 16 vCPUs (AMD EPYC).", "Our DFT code, RPA@r²SCAN dielectric matrix at one q-point with its ground state (28 atoms, 3 k-points, 2,543 empty bands, 100 eV screening cutoff): 9.4 min on 16 vCPUs (AMD EPYC).", "Our DFT code, DD-RSH-CAM single point (28 atoms, 30 k-points): 5.3 min on 32 vCPUs (AMD EPYC).", "Our DFT code, DD-RSH-CAM's screened stand-in single point with band energies (28 atoms, 30 k-points, bands at 2 k-points): 7.7 min on 32 vCPUs (AMD EPYC).", "Our DFT code, r²SCAN single point (28 atoms, 24 k-points): 44 s on 4 vCPUs (AMD EPYC).", "Our DFT code, HSE06 single point with band energies (28 atoms, 30 k-points, bands at 2 k-points): 7.4 min on 32 vCPUs (AMD EPYC).", "Our DFT code, r²SCAN single point with band energies (28 atoms, 36 k-points, bands at 4 k-points): 16 s on 16 vCPUs (AMD EPYC).", "Our DFT code, r²SCAN DFPT Γ-point phonons, permittivity and Born charges with their ground state (28 atoms, 24 k-points, further k-points of its own for the field's response): 5.5 min on 16 vCPUs (AMD EPYC).", "pydefect, finite-size charge corrections, 18 runs: 2 to 3 s each on 4 vCPUs, summing to 42 s.", "Its runs, timed or not, include those on the perfect crystal, and the semilocal search for the defect's structures."]}}